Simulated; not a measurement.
{"formula": "RbK(NO3)2", "space_group": "C2/c", "property": "effective masses", "method": {"name": "r²SCAN without spin–orbit coupling or phonons, as the bare bands' conductivity masses, averaged over each edge's carriers at 300 K", "program": "The DFT code and BoltzTraP2 26.3.1", "known_error": "We have no test on bands as narrow as its holes', whose masses depend strongly on the functional, and whose real carriers often hop as small polarons, while in our tests the electrons' masses of 12 semiconductors were 8% off HSE06's."}, "notes": ["A carrier's mass is the harmonic mean over directions.", "The distance to the next band is the least at one k-point, among the states within 0.1 eV of the edge.", "Coordinates of k are in the reciprocal axes of the conventional cell.", "The remaining notes are on the crystal's structure and ground state.", "The gap in r²SCAN is typically 20 to 30% too narrow, by our tests."], "structure": {"cell": {"a": 9.031, "b": 10.976, "c": 7.353, "beta": 110}, "sites": [["Rb", "4e", 0, 0.141, 0.25], ["K", "4e", 0, 0.6033, 0.25], ["N", "8f", 0.2432, 0.3778, 0.2816], ["O", "8f", 0.1162, 0.3787, 0.1414], ["O", "8f", 0.182, 0.2196, 0.6671], ["O", "8f", 0.2062, 0.0255, 0.6271]], "relaxed_in": "r²SCAN", "starting_structure": "a calculated one from the Alexandria database"}, "values": {"electron_mass_mₑ": 2.5, "electron_masses_by_direction_mₑ": {"at 2° from [101]": 1.9, "along b": 2.2, "at 11° from [10−1]": 5.0}, "electron_density_of_states_mass_mₑ": 2.6, "effective_density_of_conduction_states_at_300_K_per_cm3": 1.1e+20, "conduction_bottom_at": "zone-boundary point k = (0, 1, 0)", "distance_to_the_next_conduction_band_eV": 0.26, "hole_mass_mₑ": 7.0, "hole_masses_by_direction_mₑ": {"along [101]": 4.8, "along b": 5.3, "at 13° from [10−1]": 30}, "hole_density_of_states_mass_mₑ": 7.7, "effective_density_of_valence_states_at_300_K_per_cm3": 5.3e+20, "valence_top_at": "zone-boundary point k = (0, 1, 0)", "distance_to_the_next_valence_band_eV": 0.03}, "ground_state": {"method": "r²SCAN", "program": "dft", "energy_above_hull_meV_per_atom": 8, "magnetic_order": "none"}, "run_times": {"this_property": ["r²SCAN single point with band energies, 5 runs (20 atoms, 36 k-points): from 8 s (bands at 52 k-points) to 12 s (bands at 72 k-points) on 16 vCPUs, summing to 51 s.", "BoltzTraP2, band interpolation and Boltzmann transport (20 atoms, 8 bands, 381 irreducible k-points): 4 s on 4 vCPUs (Intel Xeon).", "Together these used 14 vCPU-minutes."]}}